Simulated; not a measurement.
{"property": "migration barrier of a dopant or an impurity", "host": "ZnSe", "host_structure": "zinc-blende", "guest": "He", "defect": "interstitial He", "charge": 0, "unpaired_electrons": 0, "choice_of_charge": "Only this charge was tried. It needn't be the stable one at a given Fermi level.", "definition": "The highest point of the lowest path that was found on which the guest can travel without end in at least one direction, counted from the defect's lowest form (a form is a relaxed local minimum), at a fixed charge and spin. As for diffusion in equilibrium, the path needn't pass through that form, though a guest that starts there has to get out of it first. The guest may take a host atom's site while that atom stays beside it (within 3.3 Å for the lowest form, unless the path has a lower one, and about 4.7 Å on the way, or 0.3 Å more in the larger cell). It leaves out the energy to form the defect, and any trapping at others.", "method": "Plane-wave PAW DFT in our DFT code, on the host's r²SCAN lattice, with the supercell fixed and all atoms free. Forms were relaxed from many starts and joined by climbing-image elastic bands, in r²SCAN at 420 eV, in 64 sites with 2×2×2 k-points. The search then went on from its low forms and hops in 128 sites with one mean-value k-point. In all it took 40 relaxations and 10 bands in r²SCAN. r²SCAN's barrier is from single points on the deciding structures, at 520 eV with 2×2×2 k-points. HSE06's adds to each of those the change from r²SCAN to HSE06 in the 64-site cell, where both relaxed the forms and the bands. HSE06 had no search of its own. The barrier has no spin polarisation. Single points at 420 eV, with the searches' k-points, then tested the lowest form and the highest saddle against r²SCAN's triplet and, if that lay under 2.5 eV above, against a start with opposite spins. Warnings about magnetism can come from those. There is no zero-point, thermal, spin–orbit or added dispersion term.", "known_errors": "Against measured barriers of interstitials, r²SCAN missed 13 in covalent semiconductors, mostly silicon, by 0.11 eV on average (at worst 0.75 too low); 5 of H, Li and He in TiO₂, SnO₂ and In₂O₃ by 0.42 eV on average (at worst 1.15 too low); and 10 loosely measured ones, most in nitrides, by 0.43 eV on average (at worst 1.15 too low). HSE06 did about as well. None was of a halogen or in HfO₂, ZrO₂ or Al₂O₃, and a measured barrier can include trapping or be along a harder direction. The search can miss a lower form or path. A second one, with other random starts and twice the effort, moved 3 of 97 barriers by over 0.1 eV. VASP, on the same structures, came within 0.02 eV of 18 r²SCAN barriers of closed-shell defects in hosts with a gap, on average, and 0.11 at worst.", "migration_barrier_eV": {"r2SCAN": 0.65, "HSE06": 0.62}, "r2SCAN_barrier_is_for_travel": "in all three dimensions", "directions": {"about": "These are r²SCAN's as relaxed, and those by extent count from form A. Directions and planes are in the conventional cell, and stand for their equivalents, which together may span more dimensions than one path does. All but the lowest had a lighter search, and so are upper bounds.", "r2SCAN_barriers_by_extent_of_travel_eV": {"in all three dimensions": 0.64}}, "path": {"about": "Structures and energies here are r²SCAN's as relaxed, before the final single points, and energies count from form A. A letter stands for all of a form's copies by symmetry, and a hop may be taken either way. Up to five of the lowest forms are listed, with those on the path. Other atoms than those named may lie well off their sites.", "forms": {"A": {"r2SCAN_energy_eV": 0.0, "is": "He between the sites. Nearest to the guest are 4 Zn at 2.50 to 2.51 Å and 6 Se at 2.84 to 2.85 Å."}, "B": {"r2SCAN_energy_eV": 0.26, "is": "He between the sites. Nearest to the guest are 4 Se at 2.51 to 2.53 Å and 6 Zn at 2.83 to 2.85 Å."}}, "hops": [{"hop": 1, "between": ["A", "B"], "largest_moves": "He by 2.4 Å", "r2SCAN_energies_along_it_eV": [0.0, 0.15, 0.48, 0.64, 0.44, 0.26], "is_the_highest": true}], "a_sequence_of_hops_that_repeats": [1, 1], "at_the_highest_saddle": "Nearest to the guest are 3 Zn at 2.43 to 2.44 Å and 3 Se at 2.44 to 2.45 Å."}, "r2SCAN_as_relaxed_by_sites_in_the_supercell_eV": {"64": 0.65, "128": 0.64, "64, for the larger cell's form and saddle": 0.65}, "structures": {"about": "The cells are the host's r²SCAN ones. The atoms are those within 4.5 Å of the guest, in Å from it, as r²SCAN relaxed them. The saddle needn't lie beside the lowest form.", "space_group": "F-43m (216)", "conventional_cell_ang": [[5.666, 0.0, 0.0], [0.0, 5.666, 0.0], [0.0, 0.0, 5.666]], "supercell_ang": [[0.0, 11.332, 11.332], [11.332, 0.0, 11.332], [11.332, 11.332, 0.0]], "lowest_form": ["He 0.00 0.00 0.00", "Zn 1.44 1.45 1.44", "Zn -1.45 1.44 -1.45", "Zn 1.44 -1.45 -1.45", "Zn -1.45 -1.44 1.45", "Se 0.00 0.00 2.84", "Se 0.00 2.85 0.00", "Se 0.00 -2.85 0.00", "Se 2.85 0.00 0.00", "Se -2.85 0.00 0.00", "Se 0.00 0.00 -2.85"], "highest_saddle": ["He 0.00 0.00 0.00", "Zn -2.24 -0.67 0.67", "Zn 0.67 -0.67 -2.25", "Zn 0.67 2.25 0.67", "Se -0.85 -2.12 -0.86", "Se -0.85 0.86 2.12", "Se 2.13 0.86 -0.86", "Se 2.00 -2.00 2.00", "Zn 0.60 -3.46 0.59", "Zn 0.60 -0.59 3.46", "Zn 3.46 -0.59 0.59", "Se -3.61 0.78 -0.78", "Se -0.77 0.78 -3.62", "Se -0.77 3.62 -0.78", "Zn -2.19 2.19 -2.19"]}, "warnings_in_any_run_including_those_set_aside": {"cutoff_below_recommended": "The cutoff of 420 eV is below the recommended 700 eV.", "neb_end_point": "The last end point is at least 0.253 eV higher than another geometry on the same side of the energy maximum, so the barrier from this end point is underestimated.", "lost_moment": "An atom or the cell lost its initial magnetic moment."}, "run_times": ["a first look at one charge, with several r²SCAN relaxations side by side, in our DFT code (65 atoms): 605 s on 16 vCPUs (AMD EPYC).", "a stretch of the search, which is many r²SCAN relaxations and elastic bands, in our DFT code, 2 runs (65 to 129 atoms): 968 to 4,277 s each on 16 vCPUs (AMD EPYC).", "r²SCAN single point, in our DFT code, 2 runs (65 atoms): 66 to 76 s each on 16 vCPUs (AMD EPYC).", "r²SCAN single point, at the higher cutoff and on the finer mesh, in our DFT code, 2 runs (129 atoms): 213 to 224 s each on 16 vCPUs (AMD EPYC).", "relaxations in r²SCAN and then in HSE06, in our DFT code (65 atoms): 724 s on 16 vCPUs (AMD EPYC).", "elastic bands in r²SCAN and then in HSE06, with their ends' relaxations, in our DFT code (65 atoms): 1,645 s on 16 vCPUs (AMD EPYC).", "HSE06 single point, in our DFT code (65 atoms): 784 s on 16 vCPUs (AMD EPYC).", "r²SCAN single points that test a closed shell against spin-polarised states, in our DFT code, 3 runs (65 to 129 atoms): 184 to 299 s each on 16 vCPUs (AMD EPYC)."]}